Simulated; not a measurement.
{"formula": "LaMg5Cu2", "space_group": "Immm", "property": "electric field gradients and quadrupole couplings", "method": {"name": "r²SCAN", "program": "dft", "known_error": "In our tests on 74 crystals, 83 quadrupole couplings of various elements lay typically 10% from the measured ones, and within 25% four times in five, though small ones can be far off."}, "notes": ["The gradients are for atoms at rest. Vzz is the tensor's principal value of largest size. A coupling is the size of eQVzz/h, for the isotope's tabulated quadrupole moment Q (Stone, IAEA, INDC(NDS)-0833, 2021). A site's number counts its element's sites in the structure's order."], "caution": "Some of these results are doubtful; see the notes after them.", "values": {"sites": {"La": {"Vzz_1e21_V_per_m2": 11.5, "asymmetry": 0.31, "isotope": "139La", "quadrupole_coupling_size_MHz": 57.2, "highest_NQR_line_MHz": 12.1}, "Mg1": {"Vzz_1e21_V_per_m2": -1.24, "asymmetry": 0.09, "isotope": "25Mg", "quadrupole_coupling_size_MHz": 5.98, "highest_NQR_line_MHz": 1.79}, "Mg2": {"Vzz_1e21_V_per_m2": -0.88, "asymmetry": 0.32, "isotope": "25Mg", "quadrupole_coupling_size_MHz": 4.22, "highest_NQR_line_MHz": 1.24}, "Cu": {"Vzz_1e21_V_per_m2": 0.42, "asymmetry": 0.17, "Vzz_axis": "along a", "isotope": "63Cu", "quadrupole_coupling_size_MHz": 2.26, "highest_NQR_line_MHz": 1.13}}}, "structure": {"cell": {"a": 4.218, "b": 8.088, "c": 10.203}, "sites": [["La", "2a", 0, 0, 0], ["Mg", "2d", 0.5, 0, 0.5], ["Mg", "8l", 0, 0.1877, 0.3408], ["Cu", "4j", 0.5, 0, 0.2391]], "relaxed_in": "r²SCAN", "starting_structure": "a calculated one from the Alexandria database"}, "ground_state": {"method": "r²SCAN", "program": "dft", "energy_above_hull_meV_per_atom": 25, "magnetic_order": "none"}, "notes_on_the_results": {"notes": ["At Cu, a coarser mesh of k-points changes the gradient by 10%.", "By Löwdin's projections, Cu's d orbitals hold 9.83 electrons, and dxy + dx²−y² − (dxz + dyz)/2 − dz² is 0.00, with z along the axis of Vzz. These counts move charge from anions to cations, so they compare only between sites with like neighbours, and to about 0.03 electron. A positive imbalance makes Vzz more positive, but uneven p orbitals, which aren't counted, often outweigh it.", "At La, Mg1 and Mg2, a coarser mesh of k-points may change the gradient by up to a quarter, or by 0.04 × 10²¹ V/m² where it is small."]}, "run_times": {"this_property": ["r²SCAN single point with electric field gradients, 2 runs (8 atoms): 11 s (1,152 k-points) and 17 s (2,304 k-points) on 16 vCPUs (AMD EPYC).", "r²SCAN single point (8 atoms, 540 k-points): 26 s on 4 vCPUs (AMD EPYC).", "Together these used 9.2 vCPU-minutes."]}}